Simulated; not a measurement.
{"material": "amorphous SiO₂/largely crystalline HfO₂ with an oxide layer of 75% Zr and 25% Lu", "family": "dipole layers between amorphous silica and largely crystalline hafnia", "design": {"dopant": "Zr", "codopant": "Lu", "share": 25}, "added_cations_1e14_per_cm2": {"Lu": 1.81, "Zr": 5.44}, "method": "Learned potentials made this structure. NEP89 quenched the two films, and PET-MAD relaxed them, and then, with every mass set to 25 u, melted the middle of the stack at 5000 K, held it at 3200 K for 4.5 ps, cooled it to 1400 K in 9 ps and then to 100 K, and relaxed it. r²SCAN at 500 eV (PAW, Γ point, dipole correction) then relaxed it for up to 12 steps, towards 0.12 eV/Å. Atoms tagged 0 stayed where the potentials put them, and those tagged 2 moved as one body. The undoped stacks' and crystalline oxides' values were calculated beforehand in the DFT code, with the same PAW files. A threshold shift is the vacuum step of a blank, which is the same stack with a layer of HfO₂, less this stack's.", "check_against_measurements": "This method missed its check: for six elements, differences between mean shifts were 0.32 V off, where 0.25 was allowed and predicting no change gives 0.44. That supports a large change's direction, and not its size. The other quantities are unchecked. No measured shift was compared for Lu. No measured shift was compared for Zr.", "limits": "There is no silicon channel, gate metal or fixed charge, and the layer was put at the interface by hand. The potentials have no explicit long-range electrostatics. PET-MAD's energies favour large dipoles more than r²SCAN's do, so it probably exaggerates differences between layers. The slab's free faces can set its gap. The melt's height is fixed by an assumed volume for each oxide, which the added thickness mostly repeats.", "note": "This is one small glass. Its step scatters from glass to glass by 0.6 to 1.2 V, depending on the layer, so only the mean of many is a prediction. A state's shares are as the DFT code divides it among the atoms, and another division would give other shares.", "zero_of_the_shifts": "The blank only adds HfO₂ to HfO₂, which should shift nothing, yet its vacuum step lies 0.26 ± 0.05 V from that of the stack with no layer, for an unknown cause. So the zero of these shifts is unsure by about that much, and those from the blank were mostly more negative than the measured ones. This layer's mean shift is negative from the blank and positive from the stack with no layer, so the calculation doesn't show which way it moves a threshold.", "threshold_shift_of_all_cells_V": {"mean": -0.093, "standard_error": 0.061, "cells": 127, "mean_from_the_stack_with_no_layer": 0.165}, "r2SCAN": {"vacuum_step_hafnia_less_silica_eV": -1.881, "slab_gap_eV": 4.201, "highest_filled_state_shares": {"O": 0.95, "Si": 0.0, "Hf": 0.03, "Zr": 0.01, "Lu": 0.01}, "lowest_empty_state_shares": {"O": 0.38, "Si": 0.0, "Hf": 0.34, "Zr": 0.28, "Lu": 0.0}, "threshold_shift_V": 0.515, "largest_force_left_eV_per_angstrom": 0.092, "dopants": {"Lu": {"effective_coordination_number": 4.86, "oxygen_bond_angstrom": 2.188, "share_of_its_oxygens_on_Si": 0.7, "share_of_its_oxygens_on_Hf": 0.3}, "Zr": {"effective_coordination_number": 5.2, "oxygen_bond_angstrom": 2.085, "share_of_its_oxygens_on_Si": 0.31, "share_of_its_oxygens_on_Hf": 0.65}}, "Si_O_Si_bridges": 43, "oxygens_on_one_Si": 11, "O_O_bonds": 0}, "structure_from_the_learned_potentials": {"cell_angstrom": [10.5, 10.5, 29.0], "elements": "O O O O O Si Si O Si Si Si Si O O O O O O Si O O O Si O Si Si O Si Si O O O O O O Si O O O O Si O O O O Si Si Si O O O Si Si Si O O O O O O O Si O O O Si O O Si Si O O Hf O O O Hf Hf O O O O Hf O O Hf O O Hf O Hf O O O Hf O O O O O Hf Hf O O O O O O O Hf O O O O O O O Hf Hf Hf Hf O O O O O Hf O O Hf Hf O O Hf Hf O O Hf Hf O Hf Hf O O O O O O O O O Zr O Zr O Zr Zr Zr Zr Lu O O O O O O Lu", "tags": "00011101110100101100001110110011101000110001010010101100001001111000111112211211212111211122221112222112222221121112112221112222221211211211122111111111111111111111111", "positions_angstrom": [[0.65, 7.372, 8.564], [7.923, 1.244, 8.792], [8.606, 9.774, 5.779], [1.525, 1.706, 13.694], [3.033, 10.392, 10.746], [7.678, 6.921, 9.963], [7.054, 9.508, 6.222], [6.454, 7.767, 10.554], [7.824, 2.849, 9.109], [5.283, 3.366, 10.69], [3.577, 5.791, 7.154], [5.267, 6.518, 14.214], [9.646, 9.429, 8.087], [1.666, 3.479, 5.227], [9.031, 7.779, 10.08], [0.365, 2.667, 7.326], [0.586, 3.725, 12.314], [3.886, 7.248, 10.35], [6.63, 6.561, 6.957], [2.725, 1.775, 6.849], [2.504, 6.864, 6.555], [7.392, 6.573, 8.402], [0.475, 2.1, 12.497], [0.915, 1.377, 11.144], [1.049, 7.469, 13.948], [6.426, 0.661, 8.53], [5.644, 0.314, 9.943], [7.875, 4.174, 11.634], [10.016, 9.482, 6.519], [9.395, 3.806, 5.455], [8.606, 3.26, 10.475], [7.818, 5.646, 10.964], [4.84, 9.228, 11.927], [0.58, 0.2, 6.336], [9.949, 7.382, 13.847], [1.262, 1.297, 7.339], [8.175, 3.65, 7.768], [7.003, 2.709, 5.528], [6.255, 3.196, 9.408], [4.312, 2.131, 10.985], [0.353, 3.848, 6.179], [1.536, 0.612, 8.767], [5.041, 6.431, 7.246], [4.47, 0.759, 12.897], [3.737, 4.37, 6.409], [5.064, 7.745, 11.347], [5.783, 1.675, 5.838], [3.136, 2.977, 5.844], [8.511, 4.173, 13.118], [4.432, 2.27, 5.11], [1.524, 7.37, 15.528], [7.929, 3.869, 6.181], [3.3, 5.759, 10.108], [1.529, 0.161, 10.296], [6.676, 9.743, 7.795], [6.801, 7.912, 6.052], [5.627, 1.62, 7.472], [6.175, 0.134, 5.396], [4.478, 4.728, 10.474], [0.434, 5.36, 6.796], [0.163, 8.031, 6.102], [10.231, 8.497, 9.288], [0.593, 9.335, 10.368], [6.362, 3.562, 11.929], [5.082, 6.688, 12.619], [0.928, 6.899, 7.008], [2.892, 5.455, 8.586], [7.207, 5.324, 6.07], [4.518, 0.401, 11.195], [1.808, 4.773, 12.412], [1.98, 5.576, 11.033], [1.518, 5.836, 13.649], [1.387, 1.684, 15.965], [1.617, 0.226, 21.877], [10.361, 8.331, 23.887], [7.182, 6.82, 20.113], [8.9, 4.802, 19.948], [3.364, 1.643, 22.36], [10.485, 1.479, 20.182], [8.798, 1.203, 17.554], [6.866, 0.273, 23.831], [0.322, 4.137, 19.834], [10.362, 6.891, 22.363], [9.948, 2.355, 15.423], [2.938, 4.003, 19.441], [8.619, 1.027, 19.599], [5.113, 8.006, 22.073], [5.029, 0.662, 18.65], [4.109, 9.896, 19.808], [5.153, 2.684, 15.113], [5.114, 9.479, 23.462], [8.625, 5.478, 21.877], [3.364, 0.274, 23.833], [8.61, 8.004, 22.075], [1.649, 2.422, 19.306], [8.584, 9.603, 19.062], [7.673, 3.66, 15.835], [6.86, 8.332, 23.89], [5.113, 2.757, 22.07], [6.865, 5.522, 23.832], [5.114, 4.229, 23.46], [1.726, 5.645, 19.703], [0.652, 10.258, 16.436], [10.366, 5.522, 23.837], [3.364, 5.524, 23.835], [3.364, 8.334, 23.887], [8.625, 0.226, 21.877], [1.616, 5.476, 21.878], [10.366, 0.272, 23.835], [8.708, 7.609, 18.736], [2.428, 3.464, 15.49], [8.614, 2.755, 22.075], [1.909, 6.294, 17.785], [8.734, 5.517, 18.109], [3.219, 0.82, 15.224], [1.613, 8.004, 22.076], [10.212, 6.664, 20.104], [1.713, 8.602, 17.298], [3.362, 6.894, 22.362], [6.861, 6.893, 22.363], [1.614, 9.479, 23.462], [7.606, 8.23, 17.044], [6.782, 1.643, 20.284], [3.381, 1.542, 20.276], [5.118, 0.23, 21.876], [10.366, 3.082, 23.884], [8.614, 9.478, 23.462], [6.862, 3.083, 23.886], [1.617, 2.754, 22.073], [1.616, 4.228, 23.462], [4.545, 1.279, 16.732], [3.366, 3.082, 23.886], [5.45, 6.087, 17.483], [5.33, 6.213, 19.497], [6.863, 1.645, 22.361], [5.201, 3.052, 17.621], [6.687, 5.873, 14.72], [8.617, 4.228, 23.461], [5.528, 8.479, 16.861], [10.187, 8.185, 17.533], [5.131, 2.655, 19.619], [10.365, 1.641, 22.36], [5.115, 5.479, 21.876], [5.18, 8.416, 18.927], [8.32, 0.146, 15.01], [3.521, 8.946, 16.511], [10.303, 5.006, 15.909], [9.464, 1.643, 12.83], [2.006, 8.566, 13.307], [5.211, 8.016, 14.814], [5.815, 10.335, 16.268], [9.034, 9.898, 16.723], [6.086, 4.379, 19.727], [9.261, 3.487, 17.16], [3.165, 4.013, 12.776], [8.352, 1.994, 14.385], [3.617, 2.392, 13.772], [5.735, 4.45, 16.149], [1.766, 5.327, 15.94], [3.754, 9.485, 14.046], [0.677, 2.911, 17.552], [4.254, 5.51, 15.033], [2.424, 9.308, 19.052], [3.435, 6.662, 20.238], [2.649, 1.499, 17.659], [8.528, 3.095, 19.034], [8.831, 5.727, 14.505]]}, "structure_after_r2SCAN": {"cell_angstrom": [10.5, 10.5, 29.0], "elements": "O O O O O Si Si O Si Si Si Si O O O O O O Si O O O Si O Si Si O Si Si O O O O O O Si O O O O Si O O O O Si Si Si O O O Si Si Si O O O O O O O Si O O O Si O O Si Si O O Hf O O O Hf Hf O O O O Hf O O Hf O O Hf O Hf O O O Hf O O O O O Hf Hf O O O O O O O Hf O O O O O O O Hf Hf Hf Hf O O O O O Hf O O Hf Hf O O Hf Hf O O Hf Hf O Hf Hf O O O O O O O O O Zr O Zr O Zr Zr Zr Zr Lu O O O O O O Lu", "tags": "00011101110100101100001110110011101000110001010010101100001001111000111112211211212111211122221112222112222221121112112221112222221211211211122111111111111111111111111", "positions_angstrom": [[0.65, 7.372, 8.564], [7.923, 1.244, 8.792], [8.606, 9.774, 5.779], [1.677, 1.854, 13.631], [3.045, 10.49, 10.771], [7.698, 6.97, 9.943], [7.054, 9.508, 6.222], [6.502, 7.857, 10.522], [7.823, 2.85, 9.103], [5.3, 3.442, 10.682], [3.577, 5.791, 7.154], [5.4, 6.697, 14.125], [9.646, 9.429, 8.087], [1.666, 3.479, 5.227], [9.062, 7.799, 10.083], [0.365, 2.667, 7.326], [0.686, 3.85, 12.283], [3.943, 7.338, 10.248], [6.63, 6.561, 6.957], [2.725, 1.775, 6.849], [2.504, 6.864, 6.555], [7.392, 6.573, 8.402], [0.583, 2.221, 12.466], [0.937, 1.464, 11.106], [1.158, 7.626, 13.872], [6.426, 0.661, 8.53], [5.642, 0.385, 9.941], [7.896, 4.224, 11.598], [10.016, 9.482, 6.519], [9.395, 3.806, 5.455], [8.614, 3.288, 10.456], [7.827, 5.7, 10.951], [4.863, 9.314, 11.879], [0.58, 0.2, 6.336], [10.066, 7.541, 13.7], [1.262, 1.297, 7.339], [8.175, 3.65, 7.768], [7.003, 2.709, 5.528], [6.258, 3.208, 9.405], [4.315, 2.225, 11.029], [0.353, 3.848, 6.179], [1.536, 0.612, 8.767], [5.041, 6.431, 7.246], [4.613, 0.848, 12.89], [3.737, 4.37, 6.409], [5.091, 7.846, 11.275], [5.783, 1.675, 5.838], [3.136, 2.977, 5.844], [8.572, 4.236, 13.063], [4.432, 2.27, 5.11], [1.571, 7.548, 15.466], [7.929, 3.869, 6.181], [3.346, 5.843, 10.074], [1.54, 0.208, 10.305], [6.676, 9.743, 7.795], [6.801, 7.912, 6.052], [5.627, 1.62, 7.472], [6.175, 0.134, 5.396], [4.537, 4.823, 10.438], [0.434, 5.36, 6.796], [0.163, 8.031, 6.102], [10.26, 8.52, 9.292], [0.62, 9.366, 10.374], [6.384, 3.636, 11.915], [5.102, 6.796, 12.548], [0.928, 6.899, 7.008], [2.892, 5.455, 8.586], [7.207, 5.324, 6.07], [4.546, 0.462, 11.202], [1.902, 4.907, 12.395], [2.041, 5.723, 11.022], [1.622, 5.981, 13.621], [1.541, 1.93, 15.91], [1.836, 0.541, 21.811], [10.58, 8.646, 23.821], [7.36, 7.129, 20.068], [9.12, 5.073, 19.897], [3.583, 1.957, 22.294], [10.706, 1.771, 20.119], [9.015, 1.487, 17.514], [7.085, 0.588, 23.766], [0.542, 4.427, 19.805], [10.581, 7.206, 22.297], [10.112, 2.59, 15.384], [3.153, 4.297, 19.382], [8.836, 1.315, 19.544], [5.332, 8.32, 22.007], [5.228, 0.946, 18.588], [4.307, 10.173, 19.724], [5.279, 2.902, 15.044], [5.333, 9.794, 23.396], [8.844, 5.792, 21.811], [3.582, 0.588, 23.767], [8.829, 8.318, 22.009], [1.852, 2.725, 19.236], [8.799, 9.891, 18.994], [7.817, 3.88, 15.797], [7.079, 8.646, 23.824], [5.332, 3.072, 22.004], [7.084, 5.837, 23.766], [5.333, 4.543, 23.394], [1.938, 5.933, 19.642], [0.842, 10.49, 16.383], [10.585, 5.837, 23.771], [3.583, 5.839, 23.769], [3.583, 8.648, 23.822], [8.844, 0.54, 21.811], [1.835, 5.791, 21.812], [10.585, 0.586, 23.769], [8.902, 7.877, 18.695], [2.565, 3.681, 15.387], [8.833, 3.069, 22.009], [2.078, 6.537, 17.719], [8.932, 5.791, 18.072], [3.36, 1.035, 15.194], [1.832, 8.319, 22.01], [10.425, 6.96, 20.054], [1.879, 8.816, 17.207], [3.581, 7.208, 22.296], [7.08, 7.208, 22.297], [1.833, 9.793, 23.396], [7.777, 8.505, 17.015], [6.995, 1.94, 20.22], [3.583, 1.84, 20.213], [5.337, 0.545, 21.811], [10.585, 3.396, 23.818], [8.833, 9.792, 23.396], [7.081, 3.398, 23.82], [1.836, 3.069, 22.007], [1.835, 4.542, 23.396], [4.705, 1.544, 16.663], [3.585, 3.397, 23.82], [5.656, 6.346, 17.417], [5.531, 6.493, 19.431], [7.082, 1.959, 22.295], [5.369, 3.327, 17.562], [6.82, 6.015, 14.578], [8.836, 4.543, 23.396], [5.706, 8.661, 16.77], [10.363, 8.423, 17.485], [5.334, 2.941, 19.549], [10.584, 1.956, 22.294], [5.334, 5.793, 21.81], [5.355, 8.693, 18.825], [8.424, 0.359, 15.038], [3.662, 9.031, 16.337], [10.399, 5.241, 15.823], [9.59, 1.764, 12.849], [2.142, 8.717, 13.272], [5.452, 8.202, 14.702], [5.877, 10.533, 16.202], [9.22, 10.149, 16.708], [6.297, 4.665, 19.658], [9.43, 3.75, 17.094], [3.274, 4.173, 12.733], [8.487, 2.192, 14.379], [3.767, 2.536, 13.677], [5.872, 4.674, 16.071], [1.869, 5.519, 15.889], [3.881, 9.626, 14.067], [0.879, 3.246, 17.484], [4.391, 5.744, 15.006], [2.649, 9.596, 18.914], [3.638, 6.968, 20.175], [2.825, 1.787, 17.604], [8.756, 3.372, 18.996], [8.963, 5.881, 14.354]]}, "run_times": ["melt and quench of 2 cells with the learned potential PET-MAD, 64 runs (167 atoms): 2,313 to 8,141 s each on 4 vCPUs (AMD EPYC, Intel Xeon).", "r²SCAN relaxation, 128 runs (167 atoms): 123 to 738 s each on 16 vCPUs (AMD EPYC, Intel Xeon).", "HSE06 single point, 4 runs (167 atoms): 659 to 696 s each on 16 vCPUs (AMD EPYC)."]}